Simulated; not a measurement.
{"formula": "Ra4GdMn3O12", "space_group": "R-3m", "property": "magnetic ground state among collinear orders", "method": {"name": "r²SCAN+U (U = 1.7 eV on Mn)", "program": "dft", "known_error": "On oxides and halides with a U in our tests, it told rightly whether a magnet has a net moment or is an antiferromagnet in 158 of 184, missed measured ordered moments by 0.3 μB on average, and gave an order to 10 of 11 that really have none."}, "notes": ["The moments are spins alone, and a site's is that within a sphere whose radius is about 0.4 of its atom's shortest bond.", "A label such as Mn1 counts that element's sites, in the structure's order.", "The values with spin–orbit coupling rest on a further run, with no atom moved and the spins started along c. All the others leave it out.", "The polarisation is averaged over about 0.1 eV.", "Moments that are too large can reverse the polarisation's sign, as they do in iron.", "Nearly all the compounds of Ra from which the hull is built are copies of like elements' compounds, so a missing competing phase is likelier than usual."], "caution": "Some of these results are doubtful; see the notes after them.", "values": {"magnetic_order": "ferromagnetic", "kind_of_order_is_decided_in_this_method": false, "net_moment_μB_per_formula_unit": 15.01, "magnetisation_T": 0.6, "site_moments_μB": {"Gd": 6.79, "Mn1": 2.55, "Mn2": 2.49, "O1": -0.06, "O2": -0.05}, "spin_polarisation_at_fermi_level_percent": 93, "with_spin_orbit": {"sizes_of_spin_moments_μB": {"Gd": 6.75, "Mn": 2.51}, "net_spin_moment_μB_per_formula_unit": 14.98}, "without_it_on_the_same_k_points": {"sizes_of_spin_moments_μB": {"Gd": 6.79, "Mn": 2.51}, "net_spin_moment_μB_per_formula_unit": 15.01}, "list_of_orders": [{"order": "parallel spins", "energy_meV_per_magnetic_atom": 0}, {"order": "spins opposed in all of the Mn1–Mn2 pairs at 2.56 Å, none of the Mn2–Mn2 pairs at 5.64 Å and none of the Gd–Mn2 pairs at 4.09 Å", "energy_meV_per_magnetic_atom": 2.0}, {"order": "spins opposed in none of the Mn1–Mn2 pairs at 2.56 Å, 2/3 of the Mn2–Mn2 pairs at 5.64 Å and 1/3 of the Gd–Mn2 pairs at 4.09 Å", "energy_meV_per_magnetic_atom": 7.3}, {"order": "Gd opposed to Mn (spins opposed in none of the Mn1–Mn2 pairs at 2.56 Å, none of the Mn2–Mn2 pairs at 5.64 Å and all of the Gd–Mn2 pairs at 4.09 Å)", "energy_meV_per_magnetic_atom": 14.0}]}, "structure": {"cell": {"a": 5.924, "c": 28.815}, "sites": [["Ra", "6c", 0, 0, 0.1305], ["Ra", "6c", 0, 0, 0.2839], ["Gd", "3a", 0, 0, 0], ["Mn", "3b", 0, 0, 0.5], ["Mn", "6c", 0, 0, 0.4111], ["O", "18h", 0.1424, 0.8576, 0.4579], ["O", "18h", 0.1539, 0.8461, 0.6218]], "relaxed_in": "r²SCAN+U (U = 1.7 eV on Mn)", "starting_structure": "a guess, made by putting other elements into another crystal's structure, with its cell estimated from like compounds, by learned potentials and a fit to DFT's volumes"}, "ground_state": {"method": "r²SCAN+U", "program": "dft", "energy_above_hull_meV_per_atom": 6}, "notes_on_the_results": {"notes": ["By their coarse meshes of k-points, the list's energies can be several meV off.", "The magnetic order is undecided, since the lowest states are too close to rank with confidence. One of them has a net moment of 9.0 μB per formula unit, and the values are for another.", "This is the lowest state found from 23 collinear starts. The list's distances and energies, per Gd or Mn atom, are from rougher runs with fewer k-points, on the structure relaxed from parallel spins. With the two compared states relaxed and with the full k-points, the best other state lies 0.6 meV per Gd or Mn atom higher. The list leaves out further states, from +9.0 up.", "The electrons with a U may settle in several states, and this is the lowest that a search found in this cell.", "The ground state's Fermi level lies about 0.2 eV below a gap of about 2.5 eV, with 1 hole between them for every 20 atoms. A functional without exact exchange, or a high symmetry, can spread out a carrier that the real crystal traps. The minority spin has a gap of 2.80 eV, with the Fermi level within 0.05 eV of its lower edge.", "The crystal comes out as a metal with its U, which suits insulators: a U favours moments, and an order of charges or orbitals that would open a gap can be missed."]}}